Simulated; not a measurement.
{"title": "The binding of Ti–Cl pairs in Mo", "host": {"structure": "body-centred cubic", "space_group": "Im-3m (229)", "sites_in_the_supercell": 108, "its_shortest_side_Å": 13.4}, "method": "Plane-wave PAW DFT in VASP 6.6.1, at 0 K and with no zero-point energy, in one periodic supercell of the ideal crystal. The learned potential PET-MAD proposed starts, and r²SCAN relaxed them. PBEsol and RPBE are single points on those structures, scaled to each one's own volume, and might themselves prefer others. All three share r²SCAN's corrections for a denser k-mesh and for elastic images. Relaxations were at a fixed lattice, at 420 eV on a 2×2×2 Γ-centred mesh. The pairs' began shaken, and any symmetry that they nearly ended with was then made exact. The guests' values are from final single points at 500 eV, on a 3×3×3 Γ-centred mesh, with Gaussian smearing of 0.2 eV extrapolated to none. The denser mesh is 5×5×5 Γ-centred, with r²SCAN's density held, so VASP warns of its stress and forces, which aren't used. The potential relaxed 24 placings of the pair, and r²SCAN 3 of those: the nearest few, and the potential's lowest. So a lower form, or a bound one further apart, can have been missed. Sites are compared without the correction for images, with a replaced atom going to the bulk. Alone, Ti was first relaxed without spin, and then given a starting moment in the final point. No lone moment over 0.15 μB lasted, and the pairs ran without spin. A run with spin began with a few cycles of PBEsol+U, which aren't meant to converge, so that its moments started full. No value has a U.", "definitions": "A binding energy is the total energy of the two lone guests' cells, less that of the pair's cell and the perfect one, so it's positive where they attract. It's corrected for each cell's elastic energy with its periodic images, by point dipoles in an anisotropic continuum, from r²SCAN's stresses and stiffness in all three methods. Each guest is on the site that r²SCAN found lowest for it alone, of those listed as tried, and may shift in a pair. Only the lowest place of each sort is given, and another, such as a second kind of void, can lie within 0.03 eV. The host lacks only the atoms that the guests replace. No further vacancy, antisite or third guest takes part, and nothing precipitates, though any of those may lie far lower. Spins are collinear, with no spin–orbit coupling. A relaxation volume is that by which the free crystal would swell, and a moment is that in the atom's own sphere. A guest's neighbours are the host's atoms up to 0.35 Å beyond its nearest. A lone guest's offset of under 0.1 Å from its site may only be left from a shaken start.", "lab_check": "Pairs of two substitutional guests narrowly missed one of our marks against measurements. For five first-neighbour pairs of In in Cu and Ag, measured by perturbed angular correlation (tabulated by Baumvol et al., Phys. Rev. B 22, 5115), r²SCAN's mean error is 0.032 eV, or 29% of their mean binding, where the mark was 30%. But its mean error in their differences is 78% of the mean difference, where the mark was 70%. The sign is right in those five, and in five of six others of In in Ag (measured by Sternik and Królas). The sixth, In–Mn, attracts in the lab, while r²SCAN finds next to no binding. No other host, and no non-metal guest, was checked.", "known_errors": "The cell's size is probably the largest error. Going from 108 to 256 atoms moved r²SCAN's binding energy of the closest pair by 0.004 eV (2%) for Al–Al in Cu and 0.005 (10%) for Cu–Cu in Al, but by 0.08 (48%) for Ti–O in Al, whose greatest fell by 0.06 (60%). So one of under about 0.1 eV may be the cell's, even where the methods agree. Relaxing at the coarser settings can leave 0.02 eV, which is 20% of a weak binding of 0.1 eV. In five cases, denser meshes moved r²SCAN's by up to 0.024 eV (at most 14% of a case's largest), and the other two methods', with the shared correction, by up to 0.04 (at most 42%). In two, a higher cutoff with harder datasets moved them by up to 0.008 eV (5%). Those tests moved a lone guest's relaxation volume by up to 1.3 Å³ (20%). A harder search with the same potential, from another seed, found no lower pair in 6 of 6 cases. All these tests were in Al or Cu, but for one of the self-consistent mesh in Mo. Halving the smearing moves a binding energy by 0.005 eV on average (5% of a weak one), and by up to 0.025. No second code has repeated these values.", "host's_volume_per_atom_Å³": {"r²SCAN": 15.7, "PBEsol": 15.36, "RPBE": 16.04}, "lone_guests_in_r²SCAN": {"Ti": {"site": "in place of Mo", "neighbours_Å": "8 Mo at 2.75", "off_its_site_Å": 0.0, "Bader_charge": 1.21, "moment_μB": 0.0, "relaxation_volume_Å³": -0.2, "principal_elastic_dipoles_eV": [-0.3, -0.3, -0.3]}, "Cl": {"site": "in place of Mo", "other_sites_tried_eV_above_it": {"between the sites": 3.0}, "neighbours_Å": "4 Mo at 2.52, 1 Mo at 2.83", "off_its_site_Å": 0.4, "Bader_charge": -0.79, "relaxation_volume_Å³": 1.0, "principal_elastic_dipoles_eV": [1.4, 1.8, 1.8]}}, "pairs": [{"distance_Å": 2.4, "binding_energy_eV": {"r²SCAN": 0.161, "PBEsol": 0.093, "RPBE": 0.117}, "of_which_the_corrections_eV": {"for_images": 0.001, "to_the_densest_mesh": -0.02}, "r²SCAN": {"their_sites'_distance_Å": 2.73, "shared_neighbours": 1, "change_in_relaxation_volume_Å³": 0.9, "host's_largest_move_Å": 0.08, "Ti": {"neighbours_Å": "2 Mo at 2.73, 2 Mo at 2.74, 3 Mo at 2.80", "off_its_site_Å": 0.03, "Bader_charge": 1.19}, "Cl": {"neighbours_Å": "2 Mo at 2.49, 1 Mo at 2.57, 1 Mo at 2.69", "off_its_site_Å": 0.55, "Bader_charge": -0.83}}}, {"distance_Å": 2.6, "binding_energy_eV": {"r²SCAN": 0.232, "PBEsol": 0.166, "RPBE": 0.176}, "of_which_the_corrections_eV": {"for_images": 0.001, "to_the_densest_mesh": -0.013}, "r²SCAN": {"their_sites'_distance_Å": 3.15, "shared_neighbours": 4, "change_in_relaxation_volume_Å³": 0.8, "host's_largest_move_Å": 0.05, "Ti": {"neighbours_Å": "4 Mo at 2.72, 4 Mo at 2.80", "off_its_site_Å": 0.04, "Bader_charge": 1.18}, "Cl": {"neighbours_Å": "4 Mo at 2.47", "off_its_site_Å": 0.6, "Bader_charge": -0.83}}}, {"distance_Å": 4.15, "binding_energy_eV": {"r²SCAN": 0.014, "PBEsol": 0.007, "RPBE": 0.006}, "of_which_the_corrections_eV": {"for_images": 0.0, "to_the_densest_mesh": 0.002}, "r²SCAN": {"their_sites'_distance_Å": 4.46, "shared_neighbours": 2, "change_in_relaxation_volume_Å³": 0.1, "host's_largest_move_Å": 0.08, "Ti": {"neighbours_Å": "4 Mo at 2.74, 4 Mo at 2.75", "off_its_site_Å": 0.01, "Bader_charge": 1.22}, "Cl": {"neighbours_Å": "2 Mo at 2.49, 2 Mo at 2.52, 1 Mo at 2.81", "off_its_site_Å": 0.43, "Bader_charge": -0.79}}}], "greatest_binding_energy_of_these_eV": {"r²SCAN": 0.232, "PBEsol": 0.166, "RPBE": 0.176}, "the_methods'_agreement": {"the_closest_form": "attracts in r²SCAN, PBEsol and RPBE", "each_method's_lowest_form": "attracts in r²SCAN, PBEsol and RPBE", "methods_that_prefer_another_form_than_r²SCAN's_by_over_0.02_eV": "none"}, "pairing_constant": {"about": "The number of pairs over the product of the lone guests' numbers, all three counted per host atom, in a dilute solution at equilibrium. It's summed over the listed forms that bind, each by its number of orientations, and has no vibrational or magnetic entropy, so it's good only to an order of magnitude at best. It's less sure where a lone guest rattles on its site, as F does in Cu, whose 24 orientations could as well count as one. The guests may not move fast enough to reach it.", "log10_at_100_°C": {"r²SCAN": 3.3, "PBEsol": 2.4, "RPBE": 2.6}, "log10_at_400_°C": {"r²SCAN": 2.1, "PBEsol": 1.6, "RPBE": 1.7}}, "atoms_near_r²SCAN's_lowest_pair_Å": "Ti 0.00 0.00 0.00; Cl -2.60 0.00 0.00; Mo -1.63 -1.61 1.61; Mo -1.63 1.61 1.61; Mo -1.63 1.61 -1.61; Mo -1.63 -1.61 -1.61; Mo 1.54 1.59 1.59; Mo 1.54 -1.59 -1.59; Mo 1.54 -1.59 1.59; Mo 1.54 1.59 -1.59; Mo 3.11 0.00 0.00; Mo -4.78 -1.60 1.60; Mo -4.78 1.60 1.60; Mo -4.78 -1.60 -1.60; Mo -4.78 1.60 -1.60; Mo -0.04 3.16 0.00; Mo -0.04 -3.16 0.00; Mo -0.04 0.00 3.16; Mo -0.04 0.00 -3.16; Mo -3.23 3.20 0.00; Mo -3.23 -3.20 0.00; Mo -3.23 0.00 3.20; Mo -3.23 0.00 -3.20", "run_times": ["a reference's energy against its size, by r²SCAN in VASP (1 atoms): 62 s on 32 vCPUs (AMD EPYC).", "a reference's energy against its size, by PBEsol in VASP (1 atoms): 46 s on 32 vCPUs (AMD EPYC).", "a reference's energy against its size, by RPBE in VASP (1 atoms): 48 s on 32 vCPUs (AMD EPYC).", "a relaxation by r²SCAN at the quick settings, in VASP, 10 runs (108 to 109 atoms): 2,053 to 18,753 s each on 32 vCPUs (AMD EPYC, Intel Xeon).", "the strained host, for its stiffness, by r²SCAN in VASP, 6 runs (1 atoms): 311 to 1,766 s each on 32 vCPUs (AMD EPYC).", "tests of the perfect cell for a distortion and a moment, by r²SCAN in VASP (108 atoms): 12,443 s on 32 vCPUs (AMD EPYC).", "a single point by r²SCAN at the final settings, and on a denser mesh with its density held, in VASP, 8 runs (108 to 109 atoms): 3,344 to 10,353 s each on 32 vCPUs (AMD EPYC, Intel Xeon).", "a search with the learned potential PET-MAD, 6 runs: 44 to 140 s each on 8 vCPUs (AMD EPYC).", "a single point by PBEsol at the final settings, in VASP, 6 runs (108 atoms): 753 to 2,538 s each on 32 vCPUs (AMD EPYC, Intel Xeon).", "a single point by RPBE at the final settings, in VASP, 6 runs (108 atoms): 889 to 2,078 s each on 32 vCPUs (AMD EPYC, Intel Xeon)."]}